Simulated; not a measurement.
{"formula": "Ba4N2ICl", "space_group": "R-3m", "property": "effective masses", "method": {"name": "r²SCAN+rVV10 without spin–orbit coupling or phonons, as the bare bands' conductivity masses, averaged over each edge's carriers at 300 K", "program": "The DFT code and BoltzTraP2 26.3.1", "known_error": "In our tests against HSE06 with spin–orbit coupling, r²SCAN's mean masses were 8% off for the electrons of 12 semiconductors and 13% off for the holes of nine, which were mostly too light."}, "notes": ["A carrier's mass is the harmonic mean over directions.", "The distance to the next band is the least at one k-point, among the states within 0.1 eV of the edge.", "Coordinates of k are in the reciprocal axes of the conventional cell.", "The remaining notes are on the crystal's structure and ground state.", "The gap in r²SCAN+rVV10 is typically 20 to 30% too narrow, by our tests."], "values": {"electron_mass_mₑ": 0.59, "electron_masses_by_direction_mₑ": {"in the ab plane": 0.53, "along c": 0.75}, "electron_density_of_states_mass_mₑ": 1.4, "effective_density_of_conduction_states_at_300_K_per_cm3": 4.1e+19, "conduction_bottom_at": "zone-boundary point k = (0, 0.5, 1)", "distance_to_the_next_conduction_band_eV": 0.28, "hole_mass_mₑ": 2.2, "hole_masses_by_direction_mₑ": {"in the ab plane": 1.8, "along c": 3.8}, "hole_density_of_states_mass_mₑ": 5.0, "effective_density_of_valence_states_at_300_K_per_cm3": 2.8e+20, "valence_top_at": "zone-boundary point k = (0, 0.5, 1)", "distance_to_the_next_valence_band_eV": 0.01}, "structure": {"cell": {"a": 4.128, "c": 47.565}, "sites": [["Ba", "6c", 0, 0, 0.1184], ["Ba", "6c", 0, 0, 0.3905], ["N", "6c", 0, 0, 0.2455], ["I", "3a", 0, 0, 0], ["Cl", "3b", 0, 0, 0.5]], "relaxed_in": "r²SCAN+rVV10", "starting_structure": "a calculated one, made by putting other elements into a structure from the Materials Project or the Crystallography Open Database and relaxing it with the learned potential PET-OMat"}, "ground_state": {"method": "r²SCAN+rVV10", "program": "dft", "energy_above_hull_meV_per_atom": 2, "magnetic_order": "none"}, "run_times": {"this_property": ["r²SCAN+rVV10 single point with band energies, 2 runs (8 atoms, 49 k-points): 11 s (bands at 30 k-points) and 28 s (bands at 57 k-points) on 4 vCPUs.", "r²SCAN+rVV10 single point with band energies, 4 runs (8 atoms, 49 k-points): from 6 s (bands at 149 k-points) to 13 s (bands at 320 k-points) on 16 vCPUs (AMD EPYC), summing to 38 s.", "BoltzTraP2, band interpolation and Boltzmann transport (8 atoms, 8 bands, 464 irreducible k-points): 15 s on 4 vCPUs (Intel Xeon).", "Together these used 14 vCPU-minutes."]}}